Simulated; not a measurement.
{"formula": "Ag2HgSnS4", "space_group": "Pmn2_1", "property": "Seebeck coefficient against doping and temperature", "of": {"carriers": "holes"}, "method": {"name": "Boltzmann equation at a constant relaxation time, on HSE06's bands with spin–orbit coupling, as our own script fitted them to its levels and r²SCAN's", "program": "The DFT code and BoltzTraP2 26.3.1", "known_error": "In our tests on 16 doped crystals with gaps under 1 eV in r²SCAN, it missed 66 measured coefficients by 20 μV/K in the median, and nine in ten by under 70."}, "notes": ["BoltzTraP2 interpolated the bands from 128 k-points that symmetry leaves distinct, and misses further points near the edges by about 2 meV.", "Each mass is that of one parabolic band with as many holes and the same conductivity or Seebeck coefficient.", "The values without an axis are for grains of all orientations side by side.", "While one sign of carrier conducts, the coefficient depends on how the relaxation time changes with energy, and not on its length. The second set of values has scattering in proportion to the density of states, which in doped crystals missed measurements by more, nearly always falling short, and sometimes had the wrong sign.", "Doping only moves the Fermi level in the static crystal's bands, which is crude at 10²¹ per cm³. Phonon drag and polarons are left out, and whether the crystal can be so doped or so heated isn't calculated.", "The remaining notes are on the crystal's structure and ground state.", "r²SCAN+rVV10 puts Cu's and Ag's filled d levels too high, so such a compound's gap is typically 0.6 to 1.1 eV too narrow, and can close."], "caution": "Some of these results are doubtful; see the notes after them.", "structure": {"cell": {"a": 8.003, "b": 7.174, "c": 6.772}, "sites": [["Ag", "4b", 0.2545, 0.1692, 0], ["Hg", "2a", 0, 0.647, 0.0154], ["Sn", "2a", 0, 0.3323, 0.5142], ["S", "2a", 0, 0.3208, 0.158], ["S", "2a", 0, 0.6474, 0.6361], ["S", "4b", 0.243, 0.1636, 0.6296]], "relaxed_in": "r²SCAN+rVV10", "starting_structure": "a calculated one from the Materials Project"}, "values": {"net_doping_per_cm3": [1e+18, 1e+19, 1e+20, 1e+21], "seebeck_coefficient_microvolt_per_K": {"300 K": [480, 285, 120, 64], "600 K": [607, 411, 231, 114], "900 K": [667, 496, 307, 152]}, "seebeck_coefficient_with_scattering_by_density_of_states_microvolt_per_K": {"300 K": [414, 222, 59, 26], "600 K": [515, 318, 136, 40], "900 K": [160, 382, 199, 64]}, "seebeck_coefficient_by_axis_microvolt_per_K": {"a": {"300 K": [466, 271, 104, 59], "600 K": [583, 387, 208, 110], "900 K": [656, 476, 288, 146]}, "b": {"300 K": [511, 316, 144, 61], "600 K": [632, 435, 249, 113], "900 K": [664, 510, 318, 153]}, "c": {"300 K": [514, 319, 154, 71], "600 K": [653, 456, 271, 121], "900 K": [691, 529, 336, 160]}}, "conductivity_over_relaxation_time_1e18_per_ohm_m_s": {"300 K": [0.036, 0.35, 2.9, 21], "600 K": [0.027, 0.27, 2.5, 20], "900 K": [0.023, 0.23, 2.2, 19]}, "conductivity_over_relaxation_time_by_axis_1e18_per_ohm_m_s": {"a": {"300 K": [0.077, 0.74, 5.5, 28], "600 K": [0.049, 0.48, 4.2, 28], "900 K": [0.037, 0.36, 3.4, 27]}, "b": {"300 K": [0.015, 0.15, 1.5, 13], "600 K": [0.015, 0.15, 1.4, 13], "900 K": [0.014, 0.13, 1.3, 12]}, "c": {"300 K": [0.017, 0.17, 1.7, 21], "600 K": [0.018, 0.18, 1.8, 19], "900 K": [0.018, 0.18, 1.8, 18]}}, "undoped_seebeck_coefficient_microvolt_per_K": {"600 K": -657, "900 K": -447}, "undoped_seebeck_coefficient_with_scattering_by_density_of_states_microvolt_per_K": {"600 K": -874, "900 K": -579}, "undoped_seebeck_coefficient_by_axis_microvolt_per_K": {"a": {"600 K": -472, "900 K": -348}, "b": {"600 K": -772, "900 K": -518}, "c": {"600 K": -755, "900 K": -489}}, "undoped_conductivity_over_relaxation_time_1e18_per_ohm_m_s": {"600 K": 0.00016, "900 K": 0.0088}, "undoped_conductivity_over_relaxation_time_by_axis_1e18_per_ohm_m_s": {"a": {"600 K": 0.00017, "900 K": 0.0095}, "b": {"600 K": 0.00014, "900 K": 0.008}, "c": {"600 K": 0.00016, "900 K": 0.009}}, "undoped_carriers_of_each_sign_per_cm3": {"600 K": 790000000000000.0, "900 K": 5e+16}, "fermi_level_below_the_valence_band_top_eV": {"300 K": [-0.08, -0.02, 0.06, 0.24], "600 K": [-0.23, -0.11, 0.02, 0.22], "900 K": [-0.41, -0.23, -0.05, 0.19]}, "conductivity_mass_in_electron_masses": {"300 K": [0.77, 0.79, 0.96, 1.4], "600 K": [1.0, 1.0, 1.1, 1.4], "900 K": [1.2, 1.3, 1.3, 1.5]}, "seebeck_mass_in_electron_masses": {"300 K": [0.9, 0.9, 0.98, 2.2], "600 K": [1.2, 1.2, 1.3, 2.1], "900 K": [1.6, 1.6, 1.7, 2.1]}, "highest_power_factor_over_relaxation_time_1e10_W_per_m_K2_s": {"300 K": 8.4, "600 K": 26, "900 K": 43}, "doping_at_that_power_factor_per_cm3": {"300 K": 1e+21, "600 K": 1e+21, "900 K": 1e+21}, "seebeck_coefficient_at_that_power_factor_microvolt_per_K": {"300 K": 65, "600 K": 114, "900 K": 152}, "with_a_coefficient_of_at_least_100_microvolt_per_K": {"highest_power_factor_over_relaxation_time_1e10_W_per_m_K2_s": {"300 K": 4.3}, "doping_at_that_power_factor_per_cm3": {"300 K": 7e+19}, "seebeck_coefficient_at_that_power_factor_microvolt_per_K": {"300 K": 145}}, "gap_of_these_bands_eV": 1.04}, "ground_state": {"method": "r²SCAN+rVV10", "program": "dft", "energy_above_hull_meV_per_atom": 17, "magnetic_order": "none"}, "notes_on_the_results": {"notes": ["The bands are r²SCAN's, corrected by a fit to HSE06's own levels at 36 k-points. Near the edges the fit misses a point that is left out of it by about 8 meV, on average.", "The bands have a gap of 1.04 eV, against a gap of 0.37 eV in r²SCAN with spin–orbit coupling.", "Within 0.3 eV of their top, the valence bands have maxima at Γ (one valley), at Γ (one valley, 0.14 eV lower), at a point near k = (0.06, 0, 0) (2 valleys, in one spin–orbit branch, 0.18 eV lower) and at Γ (one valley, in one spin–orbit branch, 0.28 eV lower). Here k is in the reciprocal axes of the conventional cell. Near the valence band's top the fit misses one of HSE06's own levels by 38 meV, so a valley there may be only the fit's, and the holes' masses and coefficients may be well off. Valleys with a barrier of under 15 meV between them count as one. Where the coupling parts the spins, a valley that is named for a point may lie beside it.", "The undoped crystal's own electrons and holes change the coefficient by 10 μV/K or more up to 10¹⁸ per cm³ at 900 K, and the second set's often at heavier doping and lower temperature too. Those values hang on the gap, and on giving electrons and holes the same relaxation time.", "The undoped values hang on the gap, and the coefficient above all on the assumption that electrons and holes have the same relaxation time. At 600 and 900 K they hold only for a perfect crystal, since a real one's defects can outnumber so few carriers. At 600 K the coefficient can be tens of μV/K off, since the sums count no state over 18 kT from the Fermi level. At 300 K the gap is too wide for the sums to give them.", "The highest power factor is sought among the dopings of 10¹⁷ to 10²¹ per cm³ that give the coefficient the carriers' own sign, and leave the Fermi level within 0.5 eV of the gap. At 600 and 900 K it is still rising at one of those limits. At 300 K its coefficient is under 100 μV/K in size, so the carriers' own conduction of heat would leave a poor thermoelectric."]}, "run_times": {"this_property": ["r²SCAN single point, 2 runs (16 atoms): 19 s (36 k-points) and 35 s (96 k-points) on 4 vCPUs (AMD EPYC).", "r²SCAN single point with band energies (16 atoms, 72 k-points, bands at 93 k-points): 33 s on 16 vCPUs (AMD EPYC).", "r²SCAN single point with band energies (16 atoms, 72 k-points, bands at 4 k-points): 27 s on 4 vCPUs (AMD EPYC).", "r²SCAN+SOC single point with band energies, 6 runs (16 atoms, 54 k-points): from 27 s (bands at 4 k-points) to 96 s (bands at 65 k-points) on 16 vCPUs (AMD EPYC), summing to 5.2 min.", "Gaussian-process model of a hybrid's correction to the bands, 3 runs: 1 to 2 s each on 4 vCPUs (AMD EPYC), summing to 5 s.", "HSE06+SOC single point with band energies, 4 runs (16 atoms, 12 k-points, light settings): from 1.7 min (bands at 6 k-points) to 2.4 min (bands at 9 k-points) on 32 vCPUs (AMD EPYC), summing to 8.6 min.", "BoltzTraP2, band interpolation and Boltzmann transport (16 atoms, 18 bands, 128 irreducible k-points): 7 s on 4 vCPUs (AMD EPYC).", "BoltzTraP2, band interpolation and search for valleys (16 atoms, 18 bands, 128 irreducible k-points): 6 s on 4 vCPUs (AMD EPYC).", "Together these used 6.2 vCPU-hours."]}}